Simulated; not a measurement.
{"formula": "TaRuAs", "space_group": "P-6m2", "property": "Bader charges", "method": {"name": "r²SCAN, with Bader's analysis of the density", "program": "our DFT code", "known_error": "In our tests on over 100 crystals, our DFT code's and VASP's mean charges of an element differed by 0.01 e in the median, and by about 0.3 e at most, in perchlorates, where our DFT code's match a calculation with all the electrons."}, "notes": ["A Bader charge is not an oxidation state: in a salt it's usually smaller, and in an alloy it also counts how the atoms share the space.", "Our own script averages the atoms' charges, and gives any maximum of the density on a bond between two like atoms of a non-metal or metalloid to those atoms.", "Electrons between the atoms, as in an electride, count as an atom's unless the density has a maximum there.", "The values leave out spin–orbit coupling."], "values": {"mean_charges_e": {"Ta": 1.24, "Ru": -0.69, "As": -0.54}, "mean_basin_volumes_Å3": {"Ta": 13.6, "Ru": 16.3, "As": 15.7}}, "structure": {"cell": {"a": 4.248, "c": 2.921}, "sites": [["Ta", "1a", 0, 0, 0], ["Ru", "1d", "1/3", "2/3", 0.5], ["As", "1f", "2/3", "1/3", 0.5]], "relaxed_in": "r²SCAN", "starting_structure": "a calculated one from the Alexandria database"}, "ground_state": {"method": "r²SCAN", "program": "our DFT code", "energy_above_hull_meV_per_atom": 137, "magnetic_order": "none"}, "notes_on_the_results": {"notes": ["The remaining notes are on the crystal's structure and ground state.", "The crystal lies 137 meV per atom above another structure of this formula, one built by analogy with a form of TaRuSb, in space group F-43m."]}, "run_times": {"this_property": ["Our DFT code, r²SCAN single point with Bader charges (3 atoms, 5,888 k-points): 36 s on 4 vCPUs (Intel Xeon)."]}}